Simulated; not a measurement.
{"formula": "RaFe2(P2O7)2", "space_group": "P-1", "property": "magnetic ground state among collinear orders", "method": {"name": "r²SCAN+U (U = 2.5 eV on Fe)", "program": "dft", "known_error": "On oxides and halides with a U in our tests, it told rightly whether a magnet has a net moment or is an antiferromagnet in 158 of 184, missed measured ordered moments by 0.3 μB on average, and gave an order to 10 of 11 that really have none."}, "notes": ["The moments are spins alone, and a site's is that within a sphere whose radius is about 0.4 of its atom's shortest bond.", "A label such as O1 counts that element's sites, in the structure's order.", "The values with spin–orbit coupling rest on a further run, with no atom moved and the spins started along c. All the others leave it out.", "Nearly all the compounds of Ra from which the hull is built are copies of like elements' compounds, so a missing competing phase is likelier than usual.", "In our tests on oxides, the gap in r²SCAN with a U missed measured ones by 0.5 eV on average, and was about as often too wide as too narrow."], "caution": "Some of these results are doubtful; see the notes after them.", "structure": {"cell": {"a": 6.221, "b": 6.297, "c": 7.961, "alpha": 96.61, "beta": 100.83, "gamma": 105.55}, "sites": [["Ra", "1a", 0, 0, 0], ["Fe", "2i", 0.376, 0.6909, 0.2307], ["P", "2i", 0.1852, 0.4687, 0.8088], ["P", "2i", 0.4842, 0.2453, 0.3355], ["O", "2i", 0.0616, 0.6717, 0.2637], ["O", "2i", 0.219, 0.6408, 0.9698], ["O", "2i", 0.2599, 0.6073, 0.6618], ["O", "2i", 0.3196, 0.3619, 0.2447], ["O", "2i", 0.3317, 0.3111, 0.8397], ["O", "2i", 0.4352, 0.0185, 0.2215], ["O", "2i", 0.4748, 0.2343, 0.5211]], "relaxed_in": "r²SCAN+U (U = 2.5 eV on Fe)", "starting_structure": "a guess, made by putting other elements into another crystal's structure, with its cell estimated from like compounds, by learned potentials and a fit to DFT's volumes"}, "values": {"magnetic_order": "antiferromagnetic", "kind_of_order_is_decided_in_this_method": true, "net_moment_μB_per_formula_unit": 0.0, "site_moments_μB": {"Fe": [4.06, -4.06], "O1": [0.06, -0.06], "O2": [0.05, -0.05], "O4": [0.06, -0.06], "O5": [0.06, -0.06], "O6": [0.06, -0.06], "O7": [0.07, -0.07]}, "with_spin_orbit": {"sizes_of_spin_moments_μB": {"Fe": 4.06}}, "without_it_on_the_same_k_points": {"sizes_of_spin_moments_μB": {"Fe": 4.06}}, "list_of_orders": [{"order": "the ground state's order (spins opposed in none of the Fe–Fe pairs at 4.87 Å, none at 5.14 Å, all at 5.16 Å and all at 5.33 Å)", "energy_meV_per_magnetic_atom": -12.5}, {"order": "spins opposed in all of the Fe–Fe pairs at 4.87 Å, none at 5.14 Å, none at 5.16 Å and all at 5.33 Å", "energy_meV_per_magnetic_atom": -12.2}, {"order": "spins opposed in none of the Fe–Fe pairs at 4.87 Å, all at 5.14 Å, all at 5.16 Å and none at 5.33 Å", "energy_meV_per_magnetic_atom": -10.7}, {"order": "spins opposed in all of the Fe–Fe pairs at 4.87 Å, all at 5.14 Å, none at 5.16 Å and none at 5.33 Å", "energy_meV_per_magnetic_atom": -10.5}, {"order": "parallel spins", "energy_meV_per_magnetic_atom": 0}]}, "ground_state": {"method": "r²SCAN+U", "program": "dft", "energy_above_hull_meV_per_atom": 0}, "notes_on_the_results": {"notes": ["By their coarse meshes of k-points, the list's energies can be several meV off.", "Spins are parallel out to 5.14 Å, and opposed in all of the Fe–Fe pairs at 5.16 Å and in all at 5.33 Å. The spins form (111) layers 1.2 to 1.8 Å apart, two up and two down.", "This is the lowest state found from 17 collinear starts. The list's distances and energies, per Fe, are from rougher runs with fewer k-points, on the structure relaxed from parallel spins. With the full k-points, and relaxed only where that promised a gain, this state lies 12.5 meV per Fe below parallel spins. Relaxing this order promised next to no gain, so its structure is the one to which the parallel start relaxed. The list leaves out further states, from −9.3 up."]}}